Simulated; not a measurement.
{"series": "Ir(cyclo[CCH2CH2CHCHCH2CH2CH])(EtCp)* → Ir(EtCp)* + cyclo[CCH2CH2CHCHCH2CH2CH]* (EtCp is ethylcyclopentadienyl, C7H9), on the clean faces of conductors", "what_changes": "the face", "about": "These values are gathered from the members' own records, and the series may have further members that aren't given here. A pair of members is compared in the methods that have both. The methods disagree on it if two put it in opposite orders, each by more than any stated margin, and it's otherwise too close to tell if one is within that margin. Signs are counted likewise. A percentage is null where the mean size is within the margin. Agreement between methods doesn't show that they're right.", "quantities": [{"quantity": "the reaction's energy, in eV", "methods_and_checks": ["Plane-wave PAW DFT. rev-vdW-DF2 made the structures and vibrations, from starts that learned potentials proposed, and r²SCAN+rVV10, optB88-vdW and RPBE are single points on those structures. optB88-vdW is close kin to rev-vdW-DF2, so their agreement shows little, and RPBE has no dispersion, so it binds large fragments too weakly. A star marks what is adsorbed. Each fragment is alone in its cell on a clean face, where a film that grows is crowded and rough. Energies are electronic, with no zero-point energy unless they say so. Against 9 binding energies of H, O and small molecules on Ru, Rh and Ir, derived from measurements, the mean absolute error was 0.33 eV (29% of the mean size) in rev-vdW-DF2, 0.49 (43%) in r²SCAN+rVV10, 0.33 (29%) in optB88-vdW and 0.29 (25%) in RPBE. In rev-vdW-DF2, all of them were too strong. RPBE's error is mostly that of NH₃ and two alkanes, which it binds too weakly or not at all. In rev-vdW-DF2, 7 differences between them of over 0.2 eV (0.61 on average) were 25% off, and 100% had the right sign. So rev-vdW-DF2 missed our pass mark (0.2 eV and 25%, with differences under 50% off and 85% right in sign). Trends between faces are barely tested. No measured case had a halogen, a precursor or a large ligand, or was on Mo or a compound. In all 26 whole reactions that were checked against tabulated enthalpies (of metal halides, carbonyls and RuO₄), all four methods put the way from the gaseous precursor to the film too far uphill, by a mean 1.6 to 1.9 eV a molecule (47% to 57% of the mean size). Their spread doesn't show this error, and how it's shared among the steps is unknown."], "members": [{"member": "Ir(100)", "note": "Ir(cyclo[CCH2CH2CHCHCH2CH2CH])(EtCp)* has a ring that lies on the slab, and holds its Ir by only one carbon, so it's well on the way to splitting.", "rev-vdW-DF2": -0.21, "r²SCAN+rVV10": -0.27, "optB88-vdW": -0.27, "RPBE": -1.06}, {"member": "Ir(111)", "note": "Ir(cyclo[CCH2CH2CHCHCH2CH2CH])(EtCp)* has a ring that lies on the slab, and holds its Ir by only one carbon, so it's well on the way to splitting.", "rev-vdW-DF2": 0.03, "r²SCAN+rVV10": 0.0, "optB88-vdW": 0.03, "RPBE": -0.43}, {"member": "Ir(211)", "note": "Ir(cyclo[CCH2CH2CHCHCH2CH2CH])(EtCp)* has a ring that lies on the slab, and holds its Ir by only one carbon, so it's well on the way to splitting. Ir(EtCp)* has a ring that lies on the slab, and holds its Ir by only one carbon, so it's well on the way to splitting.", "rev-vdW-DF2": -0.47, "r²SCAN+rVV10": -0.54, "optB88-vdW": -0.53, "RPBE": -0.86}, {"member": "IrSi(011)", "rev-vdW-DF2": -0.86, "r²SCAN+rVV10": -1.15, "optB88-vdW": -0.69, "RPBE": -1.17}], "agreement": {"margin": 0.05, "all methods but RPBE": {"on_each_member's_sign": {"agree": 3, "disagree": 0, "too_close_to_tell": 1}, "on_each_pair's_order": {"agree": 6, "disagree": 0}}, "all methods": {"on_each_member's_sign": {"agree": 3, "disagree": 0, "too_close_to_tell": 1}, "on_each_pair's_order": {"agree": 5, "disagree": 1}}, "r²SCAN+rVV10 against rev-vdW-DF2": {"on_each_member's_sign": {"agree": 3, "disagree": 0, "too_close_to_tell": 1}, "on_each_pair's_order": {"agree": 6, "disagree": 0}, "mean_difference": -0.113, "mean_absolute_difference_as_percent_of_the_mean_size": 28.7, "mean_absolute_difference_in_changes_between_members_as_percent_of_their_mean_size": 27.0}, "optB88-vdW against rev-vdW-DF2": {"on_each_member's_sign": {"agree": 3, "disagree": 0, "too_close_to_tell": 1}, "on_each_pair's_order": {"agree": 6, "disagree": 0}, "mean_difference": 0.0125, "mean_absolute_difference_as_percent_of_the_mean_size": 18.5, "mean_absolute_difference_in_changes_between_members_as_percent_of_their_mean_size": 25.6}, "RPBE against rev-vdW-DF2": {"on_each_member's_sign": {"agree": 3, "disagree": 0, "too_close_to_tell": 1}, "on_each_pair's_order": {"agree": 5, "disagree": 1}, "mean_difference": -0.502, "mean_absolute_difference_as_percent_of_the_mean_size": 128.0, "mean_absolute_difference_in_changes_between_members_as_percent_of_their_mean_size": 57.7}}}, {"quantity": "the barrier, as the rise from the reactants to the highest of them, the top and the products, in eV", "methods_and_checks": ["Plane-wave PAW DFT. rev-vdW-DF2 made the structures and vibrations, from starts that learned potentials proposed, and r²SCAN+rVV10, optB88-vdW and RPBE are single points on those structures. optB88-vdW is close kin to rev-vdW-DF2, so their agreement shows little, and RPBE has no dispersion, so it binds large fragments too weakly. A star marks what is adsorbed. Each fragment is alone in its cell on a clean face, where a film that grows is crowded and rough. Energies are electronic, with no zero-point energy unless they say so. Against 15 barriers of small molecules on Ru, Rh, Ir and NiAl, derived from measurements (three are those of functionals that match molecular beams, one of them RPBE), the mean absolute error was 0.41 eV (46% of the mean size) in rev-vdW-DF2, 0.50 (55%) in r²SCAN+rVV10, 0.35 (39%) in optB88-vdW and 0.16 (18%) in RPBE. On average rev-vdW-DF2 put the 7 from the gas 0.56 eV (77%) too low, the 5 splittings on the surface 0.29 eV (31%) too low and the 3 recombinations 0.28 eV (22%) too high. In rev-vdW-DF2, 29 differences between them of over 0.2 eV (0.87 on average) were 58% off, and 86% had the right sign. So rev-vdW-DF2 missed our pass mark (0.2 eV and 25%, with differences under 50% off and 85% right in sign). RPBE met it. Trends between faces are barely tested. No measured case had a halogen, a precursor or a large ligand, or was on Mo or a silicide. In all 26 whole reactions that were checked against tabulated enthalpies (of metal halides, carbonyls and RuO₄), all four methods put the way from the gaseous precursor to the film too far uphill, by a mean 1.6 to 1.9 eV a molecule (47% to 57% of the mean size). Their spread doesn't show this error, and how it's shared among the steps is unknown."], "members": [{"member": "Ir(100)", "note": "Ir(cyclo[CCH2CH2CHCHCH2CH2CH])(EtCp)* has a ring that lies on the slab, and holds its Ir by only one carbon, so it's well on the way to splitting. On a rigid slab the saddle has no imaginary mode, so its lowest one is left out of the rates. ", "rev-vdW-DF2": 1.04, "r²SCAN+rVV10": 0.99, "optB88-vdW": 1.0, "RPBE": 0.92}, {"member": "Ir(111)", "note": "In DFT a rough band between a minimum of the reactants and one of the products showed no saddle above both, so the top is the highest minimum on it. Ir(cyclo[CCH2CH2CHCHCH2CH2CH])(EtCp)* has a ring that lies on the slab, and holds its Ir by only one carbon, so it's well on the way to splitting.", "rev-vdW-DF2": 1.37, "r²SCAN+rVV10": 1.45, "optB88-vdW": 1.33, "RPBE": 1.27}, {"member": "Ir(211)", "note": "Ir(cyclo[CCH2CH2CHCHCH2CH2CH])(EtCp)* has a ring that lies on the slab, and holds its Ir by only one carbon, so it's well on the way to splitting. Ir(EtCp)* has a ring that lies on the slab, and holds its Ir by only one carbon, so it's well on the way to splitting. On a rigid slab the saddle has no imaginary mode, so its lowest one is left out of the rates.", "rev-vdW-DF2": 0.21, "r²SCAN+rVV10": 0.18, "optB88-vdW": 0.24, "RPBE": 0.22}, {"member": "IrSi(011)", "rev-vdW-DF2": 1.4, "r²SCAN+rVV10": 1.5, "optB88-vdW": 1.37, "RPBE": 1.23}], "agreement": {"margin": 0.05, "all methods but RPBE": {"on_each_member's_sign": {"agree": 4, "disagree": 0}, "on_each_pair's_order": {"agree": 5, "disagree": 0, "too_close_to_tell": 1}}, "all methods": {"on_each_member's_sign": {"agree": 4, "disagree": 0}, "on_each_pair's_order": {"agree": 5, "disagree": 0, "too_close_to_tell": 1}}, "r²SCAN+rVV10 against rev-vdW-DF2": {"on_each_member's_sign": {"agree": 4, "disagree": 0}, "on_each_pair's_order": {"agree": 5, "disagree": 0, "too_close_to_tell": 1}, "mean_difference": 0.025, "mean_absolute_difference_as_percent_of_the_mean_size": 6.5, "mean_absolute_difference_in_changes_between_members_as_percent_of_their_mean_size": 14.4}, "optB88-vdW against rev-vdW-DF2": {"on_each_member's_sign": {"agree": 4, "disagree": 0}, "on_each_pair's_order": {"agree": 5, "disagree": 0, "too_close_to_tell": 1}, "mean_difference": -0.02, "mean_absolute_difference_as_percent_of_the_mean_size": 3.5, "mean_absolute_difference_in_changes_between_members_as_percent_of_their_mean_size": 5.6}, "RPBE against rev-vdW-DF2": {"on_each_member's_sign": {"agree": 4, "disagree": 0}, "on_each_pair's_order": {"agree": 5, "disagree": 0, "too_close_to_tell": 1}, "mean_difference": -0.095, "mean_absolute_difference_as_percent_of_the_mean_size": 10.0, "mean_absolute_difference_in_changes_between_members_as_percent_of_their_mean_size": 14.4}}}]}